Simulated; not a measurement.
{"formula": "Mg5ZnO6", "space_group": "C2/m", "property": "point defect", "of": {"defect": "Zn on Mg's site", "site": ["Mg", "4g", 0, 0.3346, 0]}, "method": {"name": "HSE06 supercell at one k-point, with the atoms held where r²SCAN left them after a search in PBEsol, and corrected for its size", "program": "VASP 6.6.1, with our DFT code for the band gap and the permittivities, and pydefect 0.10.1 for the correction"}, "notes": ["An electron that might trap itself beside it wasn't sought.", "The remaining notes are on the crystal's structure and ground state.", "The gap in r²SCAN is typically 20 to 30% too narrow, by our tests."], "caution": "Some of these results are doubtful; see the notes after them.", "structure": {"cell": {"a": 5.164, "b": 8.94, "c": 5.163, "beta": 109.51}, "sites": [["Mg", "2a", 0, 0, 0], ["Mg", "4g", 0, 0.3346, 0], ["Mg", "4h", 0, 0.1669, 0.5], ["Zn", "2d", 0, 0.5, 0.5], ["O", "4i", 0.2467, 0, 0.7535], ["O", "8j", 0.2472, 0.1687, 0.2479]], "relaxed_in": "r²SCAN", "starting_structure": "a calculated one from the Alexandria database"}, "values": {"stable_charges": null, "transition_levels": null}, "ground_state": {"method": "r²SCAN", "program": "our DFT code", "energy_above_hull_meV_per_atom": 15, "magnetic_order": "none"}, "notes_on_the_results": {"notes": ["Charges from +2 to −2 were calculated, in a supercell of 96 atoms whose images lie 10.3 Å apart. There, at one mean-value k-point, away from Γ, VASP relaxed 17 defect structures with PBEsol, and then, with r²SCAN, the best at each charge that the defect held. A relaxation stops, often at its first step in the second functional, once it is predicted to gain under 4 meV more in the first or 8 meV in the second, and that gain is counted. One that runs out of steps may have up to 50 meV left. The size correction (after Kumagai and Oba) uses a static permittivity of 11.3 to 11.4 by axis. Of three sites it is on the one that is lowest at a charge of 0, by 0.00 and 0.02 eV in PBEsol. Its other charges were started only there, and on another site its levels may differ.", "VASP then ran HSE06 on two of the defect's structures and on the perfect cell, with the atoms held. Those are the states that were stable in r²SCAN or might become so, and the hybrid hasn't tested any other charge. The valence-band top is the perfect cell's highest level, moved by r²SCAN's step from its k-point to the true top, and the gap of 5.5 eV is HSE06's by our DFT code.", "Its levels in HSE06 aren't settled, since the study in r²SCAN, with self-interaction taken out, traps a hole on it, and the hybrid binds it less than that study does, and by under 0.6 eV if at all, on a structure from that study.", "Counting from the valence-band top, the study from r²SCAN's energies, in the same gap, has (+1/0) at 0.65 eV. That study's energy at a charge of +1 isn't plain r²SCAN's, whose self-interaction tends to spread a carrier. The trapped hole's energy is taken from its orbital, as calculated in the same structure without that carrier. Not all of that study's levels are settled.", "These further numbers aren't settled. By HSE06's own states, at +1 and 0, (+1/0) lies 0.00 eV inside the valence band, and the charge is 0 throughout the gap."], "on_the_method": {"known_error": "This sort of defect wasn't checked systematically, but donors' levels deeper than 0.1 eV were 0.3 eV from measured ones on average, and anion vacancies' 0.5 eV."}}, "run_times": {"this_property": ["Our DFT code, r²SCAN single point (12 atoms, 84 k-points): 6 s on 4 vCPUs (AMD EPYC).", "Our DFT code, HSE06 single point with band energies (12 atoms, 60 k-points, bands at 2 k-points): 35 s on 16 vCPUs (AMD EPYC).", "Our DFT code, r²SCAN single point with band energies (12 atoms, 192 k-points, bands at 4 k-points): 11 s on 4 vCPUs (AMD EPYC).", "Our DFT code, r²SCAN DFPT Γ-point phonons, permittivity and Born charges with their ground state (12 atoms, 84 k-points, further k-points of its own for the field's response): 22 s on 16 vCPUs (AMD EPYC).", "pydefect, finite-size charge corrections, 20 runs: 2 to 3 s each on 4 vCPUs, summing to 43 s.", "Its runs, timed or not, include those on the perfect crystal, and the semilocal search for the defect's structures."]}}